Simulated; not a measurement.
{"formula": "ScCr2S4", "space_group": "Imma", "property": "orbital make-up of the electronic states", "method": {"name": "r²SCAN, with Löwdin's projections of the states", "program": "our DFT code", "known_error": "In our tests on 61 crystals, our DFT code and VASP agreed within 0.05 eV on a centre and 1 point on a share nine times in ten, but another choice of orbitals often changes a share by 10 to 60% of itself, and typically moves a centre by 0.1 eV, or by 0.3 for an early metal's d and 0.7 for a metal's p."}, "notes": ["Our DFT code projects the states on free atoms' orbitals, made orthogonal by Löwdin's method, and our own script averages over energy, so counts and shares are approximate.", "A shell's centre is the mean energy of the middle 80% of its filled states, over all its element's atoms, and its marks are the means around their 10% and 90% points. Its count includes its share of the bonds, so a formally empty shell has one too.", "Energies are from the Fermi level, and states are counted down to −17 eV. A shell may have gaps between its marks, so its centre is a mean and needn't be a level. Weight in a distant band can pull a mark far out, and the centre too.", "Densities of states are of both spins, and are converged to about 5%, except beside narrow peaks and in dips. Those at the Fermi level are averaged over about 0.1 eV, so beside a steep edge they take in its tail.", "The rest of the states lies in shells that aren't named, such as most elements' outer s, or in no orbital, as between the atoms. Most metals' empty p shells aren't projected on, so their neighbours' counts and shares take in part of that weight.", "The d shell of Sc is wide enough to take in part of the neighbours' states, so its weight in the filled states and at the Fermi level can be too high.", "The remaining notes are on the crystal's structure and ground state.", "Without a U, r²SCAN can turn an insulating sulfide or selenide with moments into a metal, as r²SCAN did GaV₄S₈ in our tests, though most such metals had no gap in HSE06 either.", "r²SCAN can give a metal moments that are too large, or that the real one lacks, and can choose the wrong order."], "caution": "The crystal's structure or ground state is in some doubt; see the notes after the results.", "values": {"filled_shells": {"Sc 3d": {"electrons_per_atom": 1.7, "centre_eV": null, "lower_mark_eV": null, "upper_mark_eV": -1.3}, "Cr 3d": {"electrons_per_atom": 4.7, "centre_eV": -2.85, "lower_mark_eV": -5.8, "upper_mark_eV": -1.2}, "S 3p": {"electrons_per_atom": 4.8, "centre_eV": -4.09, "lower_mark_eV": -5.9, "upper_mark_eV": -2.2}}, "states_at_the_fermi_level_per_eV_per_atom": 0.36, "mean_states_per_eV_per_atom_in_ranges_from_the_fermi_level": {"−1.5 to 0 eV": 0.17, "−0.3 to 0 eV": 0.34, "0 to 0.3 eV": 0.31, "0 to 1.5 eV": 0.55}, "shares_at_the_fermi_level_percent": {"Cr 3d": 53, "S 3p": 24, "Sc 3d": 15, "the rest": 8}, "states_at_the_fermi_level_per_eV_per_atom_of_its_element": {"Sc 3d": 0.38, "Cr 3d": 0.66, "S 3p": 0.15}}, "structure": {"cell": {"a": 7.295, "b": 8.216, "c": 8.662}, "sites": [["Sc", "4e", 0, 0.25, 0.7191], ["Cr", "4a", 0, 0, 0], ["Cr", "4c", 0.25, 0.25, 0.25], ["S", "8h", 0, 0.0589, 0.2673], ["S", "8i", 0.2203, 0.25, 0.9596]], "relaxed_in": "r²SCAN", "starting_structure": "a calculated one from the Alexandria database"}, "ground_state": {"method": "r²SCAN", "program": "our DFT code", "energy_above_hull_meV_per_atom": 67, "magnetic_order": "ferromagnetic", "kind_of_order_is_decided_in_this_method": false}, "notes_on_the_results": {"notes": ["Part of Sc 3d lies far down, among the s bands, which pull its lower mark down to −10.6 eV, and can pull its centre too, which comes out at −4.21 eV, so neither is given as a value.", "Within 1.5 eV of the Fermi level the density of states, per eV and atom and averaged over about 0.1 eV, is highest (0.85) at +1.30 eV. Unaveraged, it is under 0.002, as in a gap or a very light band, from about −1.23 to −0.68 eV.", "The remaining notes are on the crystal's structure and ground state.", "The magnetic order is undecided, since the lowest states are too close to rank with confidence."]}, "run_times": {"this_property": ["Our DFT code, r²SCAN single point with density of states (14 atoms, 7×7×7 k-mesh, 12×12×12 k-mesh for the density of states, spin-polarised): 90 s on 16 vCPUs (Intel Xeon)."]}}